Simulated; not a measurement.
{"formula": "WSi2", "space_group": "P6_222", "property": "point defect", "of": {"defect": "C on Si's site"}, "method": {"name": "HSE06 supercell at one k-point, with the atoms held where r²SCAN left them after a search in PBEsol, and corrected for its size", "program": "VASP 6.6.1, with our DFT code for the band gap and the permittivities, and pydefect 0.10.1 for the correction", "known_error": "This sort of defect wasn't checked systematically, but donors' levels deeper than 0.1 eV were 0.3 eV from measured ones on average, and anion vacancies' 0.5 eV."}, "notes": ["Charges from +2 to −4 were calculated, in a supercell of 72 atoms whose images lie 10.3 Å apart. There, at one mean-value k-point, away from Γ, VASP relaxed 24 defect structures with PBEsol, and then, with r²SCAN, the best at each charge that the defect held. A relaxation stops, often at its first step in the second functional, once it is predicted to gain under 4 meV more in the first or 8 meV in the second, and that gain is counted. One that runs out of steps may have up to 50 meV left. The size correction (after Kumagai and Oba) uses a static permittivity of 48 to 52 by axis.", "An electron that might trap itself beside it wasn't sought. Only the nearest neighbours are listed, so longer bonds may be left out.", "The remaining notes are on the crystal's structure and ground state.", "A real form can lie above another if it is made at high pressure or temperature. DFT can also misrank two forms, as r²SCAN puts rutile above anatase, and hcp Co above bcc.", "In an intermetallic compound, boride, carbide or silicide of a transition metal, the gap in r²SCAN can be too wide as well as too narrow."], "caution": "Some of these results are doubtful; see the notes after them.", "values": {"host_band_gap_eV": 0.44}, "structure": {"cell": {"a": 4.58, "c": 6.609}, "sites": [["W", "3c", 0.5, 0, 0], ["Si", "6i", 0.1636, 0.3272, 0]], "relaxed_in": "r²SCAN", "starting_structure": "a calculated one from the Materials Project"}, "ground_state": {"method": "r²SCAN", "program": "our DFT code", "energy_above_hull_meV_per_atom": 72, "magnetic_order": "none"}, "notes_on_the_results": {"notes": ["VASP then ran HSE06 on three of the defect's structures and on the perfect cell, with the atoms held. Those are the states that were stable in r²SCAN or might become so, and the hybrid hasn't tested any other charge. The valence-band top is the perfect cell's highest level, moved by r²SCAN's step from its k-point to the true top, and the gap of 0.4 eV is HSE06's by our DFT code. These values leave out spin–orbit coupling, which narrows the ground state's gap by 0.02 eV.", "As the Fermi level rises through the gap, the defect's charge seems to go from 0 to −2, then −4. (0/−2) isn't settled: at a charge of −1, its hole might trap itself in so polar a crystal, and no distortion that would trap it was calculated. Whatever that state's energy, the charges 0 and −2 cross 0.16 eV above the valence-band top and 0.28 eV below the conduction-band bottom. The charge of 0 may not be stable at all, since the state at a charge of −1 may lie lower. (−2/−4) isn't settled: at a charge of −3, its hole might trap itself in so polar a crystal, and no distortion that would trap it was calculated. Whatever that state's energy, the charges −2 and −4 cross 0.19 eV above the valence-band top and 0.25 eV below the conduction-band bottom. The charge of −2 may not be stable at all, since the state at a charge of −3 may lie lower. No positive state was found to be stable in the gap.", "Counting from the valence-band top, the study from r²SCAN's energies, in the same gap, has (0/−2) unsettled at 0.14 eV; (−2/−4) unsettled at 0.23 eV. Not all of that study's levels are settled.", "At a charge of 0, it has 4 Si at 2.26 to 2.68 Å and 4 W at 2.35 to 2.63 Å, where Si had 5 Si at 2.56 to 2.67 Å and 5 W at 2.58 to 2.67 Å, and lies 0.3 Å off the site. At a charge of −2, it has 3 Si at 1.97 to 2.86 Å and 3 W at 2.28 to 2.49 Å, where Si had 5 Si at 2.56 to 2.67 Å and 5 W at 2.58 to 2.67 Å, and lies 0.8 Å off the site. At a charge of −4, it has 3 Si at 1.83 to 1.91 Å and 2 W at 2.13 to 2.20 Å, where Si had 5 Si at 2.56 to 2.67 Å and 5 W at 2.58 to 2.67 Å, and lies 1.5 Å off the site.", "The remaining notes are on the crystal's structure and ground state.", "The crystal lies 72 meV per atom above another structure of this formula, a measured one (COD 1532195) in space group I4/mmm."]}, "run_times": {"this_property": ["Our DFT code, r²SCAN single point (9 atoms, 100 k-points): 5 s on 4 vCPUs (AMD EPYC).", "Our DFT code, HSE06 single point with band energies (9 atoms, 144 k-points, bands at 3 k-points): 39 s on 16 vCPUs (AMD EPYC).", "Our DFT code, r²SCAN single point with band energies (9 atoms, 245 k-points, bands at 4 k-points): 7 s on 4 vCPUs (AMD EPYC).", "Our DFT code, r²SCAN DFPT Γ-point phonons, permittivity and Born charges with their ground state (9 atoms, 245 k-points, 700-point k-mesh for the density and further k-points of its own for the field's response): 25 s on 16 vCPUs (AMD EPYC).", "pydefect, finite-size charge corrections, 29 runs: 2 to 3 s each on 4 vCPUs, summing to 63 s.", "Its runs, timed or not, include those on the perfect crystal, and the semilocal search for the defect's structures."]}}